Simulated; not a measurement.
{"formula": "Ba6Ge25", "space_group": "P4_132", "property": "relaxed structure and ground state", "method": {"name": "r²SCAN+D3", "program": "dft", "in_general": "The crystal is relaxed with density functional theory in a plane-wave PAW code, using r²SCAN+D3, with spin. That is r²SCAN, a meta-GGA functional, with the D3(BJ) correction for dispersion forces. DFT starts from a learned potential's guess (PET-MAD or PET-OMat) where that lies near the starting structure, and from the starting structure too where the guess goes far. A few collinear magnetic orders are tried wherever a moment survives, and the relaxation keeps the starting symmetry unless such an order lowers it. All this is at 0 K, for perfectly ordered crystals, without zero-point energy, spin–orbit coupling or a Hubbard U. D3 adds an attraction between pairs of atoms, whose strength goes by their elements and their numbers of neighbours. It is used with Becke–Johnson damping and without its three-body term. D4 has one, but its pair terms differ too, since they depend on charges and have other fitted numbers. In the binding between layers, chains or molecules, that difference outweighed the triples in about half of 38 crystals that we compared. For some elements the pairs' strength can change abruptly with the number of neighbours, which put steps of up to 75 meV per atom in the energies of their measured crystals as we scaled the cells. Such steps turned up with Cr, Mn, Fe, Co, Ni, Ge, Mo, Tc, Ru, Pd, In, Sn, W, Re, Tl and Pb, though seldom with some of them."}, "notes": ["The dispersion term of r²SCAN+D3 can change abruptly with an atom's number of neighbours. As we scaled measured crystals' cells, this put steps of up to 5 meV per atom in the energies of some with Ge. We didn't check this crystal or its elements' references for such a step. One could make its cell and energy wrong."], "values": {"volume_Å3_per_atom": 24.81, "density_g_per_cm3": 5.7, "formation_energy_eV_per_atom": -0.338, "band_gap_eV": 0.0, "magnetic_order": "none"}, "structure": {"cell": {"a": 14.543}, "sites": [["Ba", "4a", 0.375, 0.375, 0.375], ["Ba", "8c", 0.0592, 0.0592, 0.0592], ["Ba", "12d", 0.125, 0.1908, 0.4408], ["Ge", "8c", 0.2172, 0.2172, 0.2172], ["Ge", "8c", 0.8255, 0.8255, 0.8255], ["Ge", "12d", 0.125, 0.8302, 0.0802], ["Ge", "24e", -0.0006, 0.2957, 0.0418], ["Ge", "24e", 0.0109, 0.3756, 0.3156], ["Ge", "24e", 0.0831, 0.5842, 0.6476]], "relaxed_in": "r²SCAN+D3", "starting_structure": "a measured one from the Crystallography Open Database", "before_relaxation": {"space_group": "P4_132", "cell": {"a": 14.556}, "sites": [["Ba", "4a", 0.375, 0.375, 0.375], ["Ba", "8c", 0.0607, 0.0607, 0.0607], ["Ba", "12d", 0.125, 0.1887, 0.4387], ["Ge", "8c", 0.2182, 0.2182, 0.2182], ["Ge", "8c", 0.8249, 0.8249, 0.8249], ["Ge", "12d", 0.125, 0.8309, 0.0809], ["Ge", "24e", 0.0001, 0.2962, 0.0429], ["Ge", "24e", 0.0101, 0.3767, 0.3147], ["Ge", "24e", 0.0834, 0.5847, 0.6468]]}}, "measured": ["The calculation began from the structure of COD 8103608 (Carrillo-Cabrera et al., Zeitschrift fuer Kristallographie - New Crystal Structures, 2000)."], "notes_on_the_results": {"notes": ["Relaxed Ba₆Ge₂₅: space group P4_132, 124 atoms in the primitive cell, 24.81 Å³ per atom, 5.70 g/cm³", "Neighbours: Ba1 has 8 Ge (6 at 3.41 and 2 at 3.98 Å) [3 more Ge at 4.22 Å]. Ba2 has 19 Ge at 3.39 to 3.67 Å [1 more Ge at 3.98 Å]. Ba3 has 14 Ge at 3.32 to 3.99 Å [4 more Ge at 4.17 to 4.29 Å]. Ge1 has 3 Ge at 2.54 Å and 5 Ba (3 at 3.54 and 2 at 3.98 Å). Ge2 has 4 Ge (1 at 2.49 and 3 at 2.55 Å) and 1 Ba at 3.39 Å [3 more Ba at 3.99 Å]. Ge3 has 4 Ge (2 at 2.47 and 2 at 2.58 Å) and 2 Ba at 3.48 Å [3 more Ba at 4.17 to 4.22 Å]. Ge4 and Ge5 have 4 Ge at 2.46 to 2.60 Å and 4 Ba at 3.39 to 3.93 Å [more Ge from 3.86 Å]. Ge6 has 3 Ge (1 at 2.47, 1 at 2.54 and 1 at 2.55 Å) and 3 Ba (1 at 3.32, 1 at 3.41 and 1 at 3.67 Å) [2 more Ba at 4.29 to 4.37 Å].", "Formation energy: −0.338 eV per atom, from bcc Ba (space group Im-3m) and Ge (space group Fd-3m).", "Magnetism: no moments survive from a start with parallel spins.", "Band gap (r²SCAN+D3): none, so it is a metal. Its Fermi level lies about 0.5 eV above a gap of about 0.7 eV, with 16 electrons between them for every 124 atoms. The density of states at the Fermi level, averaged over about 0.1 eV, is 0.46 per eV per atom."]}, "run_times": {"this_calculation": ["The learned potential PET-MAD, first guess at the structure, which DFT may not use (124 atoms): 21 s on 4 vCPUs (AMD EPYC).", "r²SCAN+D3 single point, 2 runs (124 atoms): 1.7 min (4 k-points, spin-polarised) and 1.7 min (32 k-points) on 16 vCPUs.", "r²SCAN+D3 relaxation (124 atoms, 3×3×3 k-mesh, 5 steps): 6.5 min on 16 vCPUs (Intel Xeon).", "r²SCAN+D3 single point with band energies (124 atoms, 3×3×3 k-mesh, bands at 26 k-points): 8.0 min on 16 vCPUs (AMD EPYC).", "s-dftd3, D3 dispersion energies at several volumes (124 atoms): 2 s on 4 vCPUs (Intel Xeon).", "Together these used 4.8 vCPU-hours."]}}